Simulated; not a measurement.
{"material": "TiSb₂ on ZnO(0001)", "family": "contacts to zinc oxide and gallium oxide", "design": {"semiconductor": "ZnO", "face": "(0001)", "contact": "TiSb2"}, "name": "TiSb₂ on ZnO(0001)", "semiconductor": "ZnO", "semiconductor_face": "(0001)", "contact": "TiSb2", "contact_structure": "relaxed from COD 8100156", "contact_space_group": "I4/mcm", "spin": "none, so any magnetic order is left out", "terminating_element": null, "segregated_element": null, "method": "Periodic cells of alternating semiconductor and contact, each with two interfaces and its own orientation of the contact, which takes the strain. The learned potential PET-MAD chose each cell's endings and arrangement. Our DFT code then relaxed all but the semiconductor's middle in r²SCAN (PAW, 480 eV). A barrier joins r²SCAN's Fermi level to the bulk's HSE06 band edges through the electrostatic potential in that middle, with spin–orbit coupling in the valence edge. It is the named face's, and the interface energy is the mean of that face's and the opposite one's. The interface energy is against the bulk semiconductor and the strained contact, whose strain energy is the learned potential's, at the chemical potentials given, which are in the middle of any range that is left free, and against the pure element for any added atoms. That with no reservoir has each cell at the potentials that favour it least, of those that the two crystals allow. A relaxation has settled once its forces are under 0.12 eV/Å and the next step promises under 0.03 eV, or once they are under 0.35 eV/Å and two steps have gained under 0.03 eV.", "check_against_measurements": {"summary": "This method failed its comparison with measurements on such contacts. Against published electron barriers of 28 contacts on ZnO and β-Ga₂O₃, it was 0.57 eV off (root mean square), and 0.28 eV too low on average. The difference between two contacts was 0.75 eV off, which is worse than the 0.25 eV of predicting none, as it makes barriers vary with the metal far more than measured ones do. Compounds and interface energies are unchecked. That comparison came before the search was made to favour stoichiometric faces, and a rerun of most of its cases was still worse than predicting none. The calculated gaps of ZnO and β-Ga₂O₃ are only 2.50 and 4.19 eV, against a measured 3.35 (as quoted in Allen's thesis, University of Canterbury, 2008) and 4.88 (as quoted by Mock et al., Physical Review B 96, 245205, 2017), so hole barriers are probably too low. So these values are this method's, and aren't known to be a real contact's.", "properties": {}}, "notes": ["on this polar face the barrier is rough, as the potential's slope in the semiconductor's middle is followed in a straight line to the face", "every interface is clean and at 0 K; the search lets the outer 3 to 4 Å of each crystal mix, which for a reactive metal can take up most or all of the contact, as that may be only 11 Å thick", "the search is short and can miss the lowest arrangement, and the barriers have no image lowering or band bending", "the k-mesh is shifted to leave out the zone's centre, so states at a band's very edge aren't sampled; a negative barrier means that the Fermi level lies in the band, and its size is rough", "VASP supplied the band edges' small steps from the k-mesh to the true extrema, and the spin–orbit shift", "in choosing the cells, any more or less O than a stoichiometric face has was priced at whichever end of the semiconductor's range of chemical potentials favours it least", "the search could add or remove outer atoms, so the element that meets the contact needn't be the one that usually ends this face"], "caution": "Some of these results are doubtful; see the notes after them.", "electron_barrier_eV": -0.73, "hole_barrier_eV": 3.23, "hse06_band_gap_eV": 2.5, "interface_energy_J_per_m2": -2.51, "interface_energy_with_no_reservoir_J_per_m2": 0.12, "values_are": "means over the cells", "cells_without_a_result": 0, "barrier_standard_error_eV": 0.19, "barrier_standard_error_is": "from the 0.27 eV by which such a contact's cells usually scatter", "chemical_potentials_against_the_elements_eV": {"Zn": -1.64, "O": -1.64, "Ti": -0.63, "Sb": -0.32}, "cells": [{"contact_face": "(110)", "contact_strains_percent": [2.6, -3.3], "area_angstrom2": 27.3, "formula": "O28Sb11Ti10Zn24", "electron_barrier_eV": -0.6, "hole_barrier_eV": 3.1, "interface_energy_J_per_m2": -2.48, "rough_electron_barrier_at_the_opposite_face_eV": -0.55, "k_mesh": [6, 6, 1], "largest_force_eV_per_angstrom": 0.113, "relaxation_settled": true, "thickest_mixed_layer_angstrom": 0.0, "contact_atoms": 21, "contact_atoms_over_3.6_angstrom_from_the_semiconductors": 11, "structure_from_the_learned_potential": {"lattice_angstrom": [[0.0, 5.61, 0.0], [-4.858, -2.805, 0.0], [-1.619, -0.993, 37.732]], "species": ["Sb", "Sb", "Sb", "Ti", "Ti", "Ti", "O", "O", "O", "O", "Zn", "Zn", "Zn", "O", "O", "O", "Zn", "Zn", "Zn", "O", "O", "O", "Zn", "Zn", "Zn", "O", "O", "O", "Zn", "Zn", "Zn", "O", "O", "O", "Zn", "Zn", "Zn", "O", "O", "O", "Zn", "Zn", "Zn", "O", "O", "O", "Zn", "Zn", "Zn", "O", "Zn", "Zn", "O", "Zn", "O", "O", "O", "O", "Ti", "Ti", "Ti", "Sb", "Sb", "Sb", "Ti", "Ti", "Sb", "Sb", "Sb", "Sb", "Ti", "Ti", "Sb"], "cartesian_positions_angstrom": [[-4.851, -0.941, -15.088], [-3.254, 1.863, -15.089], [-1.628, -0.941, -13.803], [-1.581, 1.861, -12.772], [-4.085, 0.419, -12.717], [-4.085, -2.31, -12.716], [-3.237, 1.86, -11.596], [-0.759, 3.171, -11.36], [-0.762, 0.554, -11.361], [-3.351, -0.948, -11.346], [-1.621, 4.667, -10.42], [-0.016, 1.863, -10.064], [-3.214, 1.862, -9.811], [-1.617, 4.673, -8.394], [-4.856, -0.937, -8.161], [-3.236, 1.87, -8.007], [-0.094, -0.006, -7.497], [-3.186, -0.084, -7.496], [-1.571, 2.888, -7.495], [-3.231, -0.011, -5.561], [-0.013, -0.001, -5.561], [-1.613, 2.818, -5.56], [-0.0, 1.868, -4.888], [-1.62, 4.674, -4.87], [-3.239, 1.869, -4.903], [0.0, 1.87, -2.929], [-1.619, 4.675, -2.929], [-3.239, 1.87, -2.929], [-3.239, 0.0, -2.296], [0.0, 0.0, -2.296], [-1.619, 2.805, -2.296], [-3.239, 0.0, -0.316], [0.0, 0.0, -0.316], [-1.619, 2.805, -0.316], [0.0, 1.87, 0.316], [-1.619, 4.675, 0.316], [-3.239, 1.87, 0.316], [0.0, 1.87, 2.296], [-1.619, 4.675, 2.296], [-3.239, 1.87, 2.296], [-3.239, 0.0, 2.929], [0.0, 0.0, 2.929], [-1.619, 2.805, 2.929], [-3.241, -0.006, 4.933], [0.0, 0.003, 4.935], [-1.625, 2.808, 4.935], [-0.007, 1.872, 5.503], [-1.619, 4.677, 5.504], [-3.242, 1.863, 5.493], [-3.243, 1.844, 7.518], [-3.244, -0.024, 8.081], [-4.834, -2.795, 8.067], [-0.021, 1.881, 7.534], [-1.653, 2.813, 8.067], [-1.607, -0.925, 7.535], [-1.784, 2.875, 10.112], [-4.711, -2.729, 10.109], [-3.243, -0.168, 10.134], [-1.393, 4.795, 10.868], [-0.234, 2.0, 10.878], [-3.25, 1.601, 10.977], [-0.05, 3.744, 13.029], [-1.591, 0.933, 13.026], [-3.256, -1.94, 14.365], [-0.824, 2.273, 15.46], [-0.832, -0.53, 15.461], [-3.256, 0.868, 16.33], [-1.78, 3.674, 17.834], [-4.727, -1.937, 17.834], [-3.257, 0.867, 19.266], [-0.823, -0.534, 20.219], [-0.823, 2.27, 20.22], [-3.248, -1.934, 21.114]]}, "structure_relaxed_in_r2scan": {"lattice_angstrom": [[0.0, 5.61, 0.0], [-4.858, -2.805, 0.0], [-1.633, -1.003, 37.717]], "species": ["Sb", "Sb", "Sb", "Ti", "Ti", "Ti", "O", "O", "O", "O", "Zn", "Zn", "Zn", "O", "O", "O", "Zn", "Zn", "Zn", "O", "O", "O", "Zn", "Zn", "Zn", "O", "O", "O", "Zn", "Zn", "Zn", "O", "O", "O", "Zn", "Zn", "Zn", "O", "O", "O", "Zn", "Zn", "Zn", "O", "O", "O", "Zn", "Zn", "Zn", "O", "Zn", "Zn", "O", "Zn", "O", "O", "O", "O", "Ti", "Ti", "Ti", "Sb", "Sb", "Sb", "Ti", "Ti", "Sb", "Sb", "Sb", "Sb", "Ti", "Ti", "Sb"], "cartesian_positions_angstrom": [[-4.912, -0.938, -15.099], [-3.185, 1.857, -15.117], [-1.629, -0.942, -13.776], [-1.566, 1.861, -12.749], [-4.09, 0.403, -12.74], [-4.091, -2.288, -12.742], [-3.247, 1.863, -11.63], [-0.767, 3.173, -11.326], [-0.766, 0.554, -11.327], [-3.349, -0.941, -11.336], [-1.624, 4.668, -10.442], [-0.004, 1.864, -10.081], [-3.229, 1.865, -9.856], [-1.619, 4.671, -8.384], [-4.857, -0.938, -8.168], [-3.235, 1.867, -8.046], [-0.091, -0.006, -7.507], [-3.19, -0.082, -7.505], [-1.573, 2.884, -7.503], [-3.232, -0.011, -5.56], [-0.012, -0.002, -5.562], [-1.614, 2.815, -5.559], [0.001, 1.868, -4.894], [-1.619, 4.674, -4.875], [-3.239, 1.869, -4.908], [0.0, 1.87, -2.929], [-1.619, 4.675, -2.929], [-3.239, 1.87, -2.929], [-3.239, 0.0, -2.296], [0.0, 0.0, -2.296], [-1.619, 2.805, -2.296], [-3.239, 0.0, -0.316], [0.0, 0.0, -0.316], [-1.619, 2.805, -0.316], [0.0, 1.87, 0.316], [-1.619, 4.675, 0.316], [-3.239, 1.87, 0.316], [0.0, 1.87, 2.296], [-1.619, 4.675, 2.296], [-3.239, 1.87, 2.296], [-3.239, 0.0, 2.929], [0.0, 0.0, 2.929], [-1.619, 2.805, 2.929], [-3.242, -0.004, 4.924], [-0.001, 0.004, 4.927], [-1.626, 2.809, 4.926], [-0.007, 1.875, 5.512], [-1.619, 4.68, 5.513], [-3.242, 1.864, 5.506], [-3.244, 1.846, 7.522], [-3.244, -0.022, 8.099], [-4.835, -2.788, 8.072], [-0.021, 1.889, 7.531], [-1.654, 2.821, 8.075], [-1.609, -0.918, 7.532], [-1.77, 2.89, 10.096], [-4.731, -2.71, 10.091], [-3.241, -0.139, 10.135], [-1.368, 4.807, 10.917], [-0.249, 2.02, 10.923], [-3.251, 1.607, 10.985], [-0.028, 3.737, 13.085], [-1.619, 0.928, 13.08], [-3.255, -1.941, 14.343], [-0.807, 2.243, 15.492], [-0.84, -0.562, 15.491], [-3.256, 0.85, 16.357], [-1.793, 3.658, 17.822], [-4.717, -1.971, 17.821], [-3.251, 0.853, 19.268], [-0.822, -0.55, 20.215], [-0.824, 2.257, 20.208], [-3.26, -1.946, 21.114]]}}, {"contact_face": "(100)", "contact_strains_percent": [-3.3, -3.3], "area_angstrom2": 36.3, "formula": "O37Sb16Ti13Zn32", "electron_barrier_eV": -0.85, "hole_barrier_eV": 3.35, "interface_energy_J_per_m2": -2.54, "rough_electron_barrier_at_the_opposite_face_eV": 0.5, "depth_of_the_deepest_atom_whose_bonding_differs_from_the_bulks_angstrom": 5.1, "k_mesh": [6, 4, 1], "largest_force_eV_per_angstrom": 0.083, "relaxation_settled": true, "thickest_mixed_layer_angstrom": 1.0, "contact_atoms": 29, "contact_atoms_over_3.6_angstrom_from_the_semiconductors": 14, "structure_from_the_learned_potential": {"lattice_angstrom": [[0.0, 5.61, 0.0], [-6.478, 0.0, 0.0], [-1.761, -0.253, 38.92]], "species": ["Sb", "Sb", "Sb", "Sb", "Ti", "Ti", "O", "O", "Zn", "Ti", "O", "O", "O", "Zn", "Zn", "Zn", "O", "O", "O", "O", "Zn", "Zn", "Zn", "Zn", "O", "O", "O", "O", "Zn", "Zn", "Zn", "Zn", "O", "O", "O", "O", "Zn", "Zn", "Zn", "Zn", "O", "O", "O", "O", "Zn", "Zn", "Zn", "Zn", "O", "O", "O", "O", "Zn", "Zn", "Zn", "Zn", "O", "O", "O", "O", "Zn", "Zn", "Zn", "Zn", "Zn", "Zn", "O", "Zn", "Zn", "O", "O", "O", "O", "O", "Ti", "Ti", "Ti", "O", "O", "Ti", "Sb", "Sb", "Sb", "Sb", "Ti", "Ti", "Sb", "Sb", "Sb", "Sb", "Ti", "Ti", "Sb", "Sb", "Sb", "Sb", "Ti", "Ti"], "cartesian_positions_angstrom": [[-3.041, 4.22, -15.767], [-1.028, 1.407, -15.731], [-6.305, 4.137, -14.344], [-4.254, 1.316, -14.321], [-2.057, 5.642, -13.388], [-1.542, 2.891, -12.42], [-2.923, 4.128, -12.613], [-0.712, 1.121, -12.491], [-4.768, 3.633, -12.313], [-5.471, 0.835, -11.839], [-4.791, 2.249, -10.848], [-5.498, 4.924, -10.946], [-1.389, 3.14, -10.616], [-2.049, 4.998, -10.096], [-2.933, 1.584, -10.086], [-5.964, 3.423, -9.58], [0.073, 1.992, -8.184], [-1.608, 4.679, -8.176], [-3.191, 1.841, -8.164], [-4.95, 4.547, -8.15], [-6.466, 0.095, -7.594], [-3.326, 5.527, -7.558], [-4.743, 2.735, -7.352], [-1.584, 2.807, -7.504], [-3.256, -0.012, -5.584], [-4.838, 2.794, -5.436], [-0.012, 0.022, -5.596], [-1.621, 2.81, -5.541], [-4.886, 4.698, -4.905], [-0.013, 1.862, -4.895], [-1.621, 4.687, -4.923], [-3.205, 1.836, -4.888], [-4.858, 4.675, -2.929], [0.0, 1.87, -2.929], [-1.619, 4.675, -2.929], [-3.239, 1.87, -2.929], [-3.239, 0.0, -2.296], [-4.858, 2.805, -2.296], [0.0, 0.0, -2.296], [-1.619, 2.805, -2.296], [-3.239, 0.0, -0.316], [-4.858, 2.805, -0.316], [0.0, 0.0, -0.316], [-1.619, 2.805, -0.316], [-4.858, 4.675, 0.316], [0.0, 1.87, 0.316], [-1.619, 4.675, 0.316], [-3.239, 1.87, 0.316], [-4.858, 4.675, 2.296], [0.0, 1.87, 2.296], [-1.619, 4.675, 2.296], [-3.239, 1.87, 2.296], [-3.239, 0.0, 2.929], [-4.858, 2.805, 2.929], [0.0, 0.0, 2.929], [-1.619, 2.805, 2.929], [-3.251, 0.033, 4.941], [-4.864, 2.775, 4.94], [0.009, 0.022, 4.908], [-1.625, 2.779, 4.936], [-4.857, 4.651, 5.466], [0.014, 1.867, 5.664], [-1.626, 4.679, 5.424], [-3.254, 1.884, 5.6], [-5.098, 2.836, 8.228], [-1.26, 2.696, 7.706], [-4.893, 4.701, 7.468], [-6.478, 0.267, 7.725], [-3.224, 5.535, 7.998], [-1.576, 4.639, 7.428], [-3.152, 1.931, 7.732], [-1.346, 2.786, 9.783], [-0.164, 0.057, 9.723], [-2.862, 0.283, 10.038], [-3.351, 2.161, 10.09], [-1.504, 4.567, 10.604], [-6.353, 1.693, 10.459], [-3.265, 3.731, 11.086], [-4.697, 1.448, 11.284], [-3.788, 5.424, 11.904], [-6.177, 4.052, 12.818], [-1.404, 0.93, 12.852], [-2.814, 3.917, 14.264], [-4.771, 1.154, 14.298], [-0.55, 2.549, 15.266], [-0.559, 5.342, 15.39], [-4.761, 3.966, 16.356], [-2.822, 1.138, 16.371], [-6.048, 1.167, 17.676], [-1.542, 3.932, 17.676], [-3.797, 5.355, 18.736], [-3.794, 2.549, 18.74], [-1.533, 1.151, 19.792], [-6.059, 3.939, 19.791], [-2.826, 3.966, 21.088], [-4.768, 1.14, 21.106], [-0.549, 2.533, 22.19], [-0.57, 5.339, 22.116]]}, "structure_relaxed_in_r2scan": {"lattice_angstrom": [[0.0, 5.61, 0.0], [-6.478, 0.0, 0.0], [-1.781, -0.217, 39.066]], "species": ["Sb", "Sb", "Sb", "Sb", "Ti", "Ti", "O", "O", "Zn", "Ti", "O", "O", "O", "Zn", "Zn", "Zn", "O", "O", "O", "O", "Zn", "Zn", "Zn", "Zn", "O", "O", "O", "O", "Zn", "Zn", "Zn", "Zn", "O", "O", "O", "O", "Zn", "Zn", "Zn", "Zn", "O", "O", "O", "O", "Zn", "Zn", "Zn", "Zn", "O", "O", "O", "O", "Zn", "Zn", "Zn", "Zn", "O", "O", "O", "O", "Zn", "Zn", "Zn", "Zn", "Zn", "Zn", "O", "Zn", "Zn", "O", "O", "O", "O", "O", "Ti", "Ti", "Ti", "O", "O", "Ti", "Sb", "Sb", "Sb", "Sb", "Ti", "Ti", "Sb", "Sb", "Sb", "Sb", "Ti", "Ti", "Sb", "Sb", "Sb", "Sb", "Ti", "Ti"], "cartesian_positions_angstrom": [[-2.935, 4.298, -15.874], [-0.925, 1.482, -15.828], [-6.148, 4.234, -14.361], [-4.188, 1.419, -14.327], [-1.96, 5.688, -13.585], [-1.595, 2.919, -12.478], [-2.841, 4.306, -12.67], [-0.724, 1.173, -12.478], [-4.669, 3.598, -12.326], [-5.52, 0.733, -11.893], [-4.818, 2.159, -10.909], [-5.565, 4.835, -10.942], [-1.546, 3.115, -10.644], [-2.104, 4.948, -10.061], [-2.945, 1.546, -10.059], [-5.984, 3.357, -9.628], [0.074, 1.997, -8.186], [-1.608, 4.659, -8.124], [-3.209, 1.85, -8.107], [-4.957, 4.544, -8.147], [-6.467, 0.087, -7.627], [-3.328, 5.532, -7.58], [-4.758, 2.758, -7.346], [-1.59, 2.791, -7.494], [-3.26, -0.017, -5.577], [-4.842, 2.795, -5.419], [-0.01, 0.02, -5.595], [-1.616, 2.803, -5.515], [-4.887, 4.7, -4.916], [-0.01, 1.856, -4.9], [-1.62, 4.688, -4.94], [-3.208, 1.832, -4.899], [-4.858, 4.675, -2.929], [0.0, 1.87, -2.929], [-1.619, 4.675, -2.929], [-3.239, 1.87, -2.929], [-3.239, 0.0, -2.296], [-4.858, 2.805, -2.296], [0.0, 0.0, -2.296], [-1.619, 2.805, -2.296], [-3.239, 0.0, -0.316], [-4.858, 2.805, -0.316], [0.0, 0.0, -0.316], [-1.619, 2.805, -0.316], [-4.858, 4.675, 0.316], [0.0, 1.87, 0.316], [-1.619, 4.675, 0.316], [-3.239, 1.87, 0.316], [-4.858, 4.675, 2.296], [0.0, 1.87, 2.296], [-1.619, 4.675, 2.296], [-3.239, 1.87, 2.296], [-3.239, 0.0, 2.929], [-4.858, 2.805, 2.929], [0.0, 0.0, 2.929], [-1.619, 2.805, 2.929], [-3.249, 0.019, 4.919], [-4.889, 2.766, 4.938], [0.014, 0.008, 4.897], [-1.63, 2.776, 4.91], [-4.853, 4.646, 5.492], [-0.015, 1.848, 5.671], [-1.623, 4.671, 5.447], [-3.259, 1.878, 5.602], [-4.913, 2.941, 8.318], [-1.25, 2.684, 7.743], [-4.868, 4.744, 7.482], [-6.479, 0.291, 7.763], [-3.179, 5.564, 8.057], [-1.544, 4.636, 7.43], [-3.135, 1.918, 7.634], [-1.353, 2.809, 9.81], [-0.184, 0.071, 9.744], [-2.861, 0.267, 10.053], [-3.288, 2.178, 10.256], [-1.507, 4.601, 10.679], [-6.376, 1.697, 10.503], [-3.286, 3.721, 11.211], [-4.743, 1.417, 11.304], [-3.739, 5.446, 11.962], [-6.143, 4.051, 12.869], [-1.383, 0.994, 12.888], [-2.707, 4.046, 14.334], [-4.711, 1.227, 14.374], [-0.477, 2.644, 15.32], [-0.471, 5.44, 15.407], [-4.68, 4.043, 16.395], [-2.74, 1.235, 16.426], [-5.966, 1.254, 17.739], [-1.458, 4.024, 17.746], [-3.712, 5.445, 18.798], [-3.715, 2.641, 18.801], [-1.45, 1.248, 19.832], [-5.975, 4.029, 19.838], [-2.735, 4.05, 21.16], [-4.692, 1.207, 21.18], [-0.467, 2.63, 22.263], [-0.49, 5.44, 22.2]]}}], "notes_on_the_results": {"notes": ["in cell 2 one or more of the contact's atoms have at least four O neighbours, as in their oxide, which the mixed layer's thickness can miss; the barrier is that of this reacted interface", "in cells 1 and 2 the two interfaces together hold much more O than the semiconductor's formula gives, as the search could add and remove atoms; a real contact with less O to draw on could have another barrier", "at electron barriers under 0.37 eV the Fermi level is inside r²SCAN's own conduction band, whose electrons may hold the barrier up", "a negative interface energy may mean that the two crystals gain by reacting, or may come from where a free chemical potential was put in its range. The barrier is that of the arrangements found, and another search could give a different one", "the search could add or remove atoms at the chemical potentials given, as if from a reservoir, and the interface energy includes what that gained; had the two crystals been their only source, with pure elements left over, the same cells would give 0.12 J/m², or less if those elements reacted in turn"]}, "run_times": ["structure search with the learned potential PET-MAD, 3 runs (73 to 130 atoms): 399 to 592 s each on 16 vCPUs (AMD EPYC).", "r²SCAN relaxation in our DFT code, 2 runs (73 to 98 atoms): 133 to 138 s each on 16 vCPUs (Intel Xeon).", "r²SCAN single point in our DFT code (73 atoms): 136 s on 16 vCPUs (AMD EPYC).", "r²SCAN single point in our DFT code (98 atoms): 139 s on 16 vCPUs (Intel Xeon)."]}